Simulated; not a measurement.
{"formula": "Sr2InTaO6", "space_group": "Fm-3m", "property": "Bader charges", "method": {"name": "r²SCAN, with Bader's analysis of the density", "program": "our DFT code", "known_error": "In our tests on over 100 crystals, our DFT code's and VASP's mean charges of an element differed by 0.01 e in the median, and by about 0.3 e at most, in perchlorates, where our DFT code's match a calculation with all the electrons."}, "notes": ["A Bader charge is not an oxidation state: in a salt it's usually smaller, and in an alloy it also counts how the atoms share the space.", "Our own script averages the atoms' charges, and gives any maximum of the density on a bond between two like atoms of a non-metal or metalloid to those atoms.", "The values leave out spin–orbit coupling.", "The remaining notes are on the crystal's structure and ground state.", "In a wide-gap oxide of Ti, V, Nb, Ta, Mo or W, the gap in r²SCAN is typically 0 to 15% below the measured edge of absorption, by our tests.", "With spin–orbit coupling a gap in r²SCAN is usually too narrow, so it needn't be nearer the real one than the gap without."], "structure": {"cell": {"a": 8.174}, "sites": [["Sr", "8c", 0.25, 0.25, 0.25], ["In", "4a", 0, 0, 0], ["Ta", "4b", 0.5, 0.5, 0.5], ["O", "24e", 0.2589, 0, 0]], "relaxed_in": "r²SCAN", "starting_structure": "a calculated one from the Materials Project"}, "values": {"mean_charges_e": {"Sr": 1.65, "In": 2.01, "Ta": 3.01, "O": -1.39}, "mean_basin_volumes_Å3": {"Sr": 17.1, "In": 10.6, "Ta": 8.6, "O": 13.9}}, "ground_state": {"method": "r²SCAN", "program": "our DFT code", "energy_above_hull_meV_per_atom": 38, "magnetic_order": "none"}, "notes_on_the_results": {"notes": ["The remaining notes are on the crystal's structure and ground state.", "The crystal lies 38 meV per atom above another structure of this formula, a measured one (COD 1544359) in space group P2_1/c."]}, "run_times": {"this_property": ["Our DFT code, r²SCAN single point with Bader charges (10 atoms, 7×7×7 k-mesh): 14 s on 4 vCPUs (AMD EPYC)."]}}